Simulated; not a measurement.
{"formula": "Al2SiTe", "space_group": "I-42d", "property": "point defect", "of": {"defect": "interstitial Te"}, "method": {"name": "HSE06 supercell at one k-point, with the atoms held where r²SCAN+rVV10 left them after a search in PBEsol, and corrected for its size", "program": "VASP 6.6.1, with our DFT code for the band gap and the permittivities, and pydefect 0.10.1 for the correction"}, "notes": ["Charges from +4 to −2 were calculated, in a supercell of 48 atoms whose images lie 11.1 Å apart. There, at one mean-value k-point, away from Γ, VASP relaxed 23 defect structures with PBEsol, and then, with r²SCAN+rVV10, the best at each charge that the defect held. A relaxation stops, often at its first step in the second functional, once it is predicted to gain under 4 meV more in the first or 8 meV in the second, and that gain is counted. One that runs out of steps may have up to 50 meV left. The size correction (after Kumagai and Oba) uses a static permittivity of 11.5 to 12.1 by axis.", "The remaining notes are on the crystal's structure and ground state.", "The gap in r²SCAN+rVV10 is typically 20 to 30% too narrow, by our tests.", "With spin–orbit coupling a gap in r²SCAN+rVV10 is usually too narrow, so it needn't be nearer the real one than the gap without."], "caution": "Some of these results are doubtful; see the notes after them.", "structure": {"cell": {"a": 5.941, "c": 11.883}, "sites": [["Al", "8d", 0.2047, 0.25, 0.125], ["Si", "4a", 0, 0, 0], ["Te", "4b", 0, 0, 0.5]], "relaxed_in": "r²SCAN+rVV10", "starting_structure": "a calculated one from the Alexandria database"}, "values": {"host_band_gap_eV": 1.58, "stable_charges": [2, 0, -2], "transition_levels": [{"charges": "+2/0", "above_valence_band_eV": 0.43, "below_conduction_band_eV": 1.15}, {"charges": "0/-2", "above_valence_band_eV": 1.46, "below_conduction_band_eV": 0.12}]}, "ground_state": {"method": "r²SCAN+rVV10", "program": "our DFT code", "energy_above_hull_meV_per_atom": 41, "magnetic_order": "none"}, "notes_on_the_results": {"notes": ["VASP then ran HSE06 on seven of the defect's structures and on the perfect cell, with the atoms held. Those are the states that were stable in r²SCAN or might become so, and the hybrid hasn't tested any other charge. The valence-band top is the perfect cell's highest level, moved by r²SCAN's step from its k-point to the true top, and the gap of 1.6 eV is HSE06's by our DFT code. These values leave out spin–orbit coupling, which narrows the ground state's gap by 0.12 eV.", "As the Fermi level rises through the gap, the defect's charge goes from +2 to 0, then −2. (+2/0) lies 0.43 eV above the valence-band top and 1.15 eV below the conduction-band bottom. It takes more than one electron at once (negative U), and there the charge +1 lies 0.19 eV higher. (0/−2) lies 1.46 eV above the valence-band top and 0.12 eV below the conduction-band bottom. It takes more than one electron at once (negative U), and there the charge −1 lies 0.26 eV higher.", "Counting from the valence-band top, the study from r²SCAN+rVV10's energies, in the same gap, has (+2/0) at 0.45 eV; (0/−2) at 1.44 eV.", "At a charge of −2, it has 3 Al at 2.58 to 2.78 Å, and one Te atom has moved 1.6 Å away from it. At a charge of 0, it has 3 Al at 2.56 to 2.92 Å, 1 Te at 2.87 Å and 1 Si at 2.88 Å, and one Te atom has moved 1.4 Å away from it. At a charge of +2, it has 2 Si at 2.57 Å and 1 Al at 2.92 Å, and one Al atom has moved 2.7 Å away from it.", "That near the conduction-band bottom, and at so high a charge, (0/−2) may not lie in the gap at all, given the error of the correction for the cell's size.", "Only its likeliest places were calculated, so a lower one may have been missed. At a charge of +2 it has pushed one Al so far that it may have taken that atom's site, and left that atom as the interstitial. The two may then cost less apart. Only the nearest neighbours are listed, so longer bonds may be left out."], "on_the_method": {"known_error": "This sort of defect wasn't checked systematically, but donors' levels deeper than 0.1 eV were 0.3 eV from measured ones on average, and anion vacancies' 0.5 eV."}}, "run_times": {"this_property": ["Our DFT code, r²SCAN single point, 2 runs (8 atoms): 4 s (75 k-points) and 9 s (200 k-points) on 4 vCPUs.", "Our DFT code, r²SCAN single point with band energies, 3 runs (8 atoms, 75 k-points): from 5 s (bands at 6 k-points) to 8 s (bands at 22 k-points) on 4 vCPUs, summing to 20 s.", "Our DFT code, HSE06 single point with band energies (8 atoms, 75 k-points, bands at 3 k-points): 58 s on 16 vCPUs (AMD EPYC).", "Our DFT code, r²SCAN single point with band energies (8 atoms, 5×5×5 k-mesh, bands at 4 k-points): 7 s on 4 vCPUs (AMD EPYC).", "Our DFT code, r²SCAN DFPT Γ-point phonons, permittivity and Born charges with their ground state (8 atoms, 147 k-points, 8×8×8 k-mesh for the density and further k-points of its own for the field's response): 28 s on 16 vCPUs (AMD EPYC).", "pydefect, finite-size charge corrections, 37 runs: 2 to 3 s each on 4 vCPUs, summing to 88 s.", "Its runs, timed or not, include those on the perfect crystal, and the semilocal search for the defect's structures."]}}